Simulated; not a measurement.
{"formula": "LaSb2P", "space_group": "Pm", "property": "electric field gradients and quadrupole couplings", "method": {"name": "r²SCAN+rVV10", "program": "dft", "known_error": "These runs use's own PAW data, which differ from the ground state's."}, "notes": ["The gradients are for atoms at rest. Vzz is the tensor's principal value of largest size. A coupling is the size of eQVzz/h, for the isotope's tabulated quadrupole moment Q (Stone, IAEA, INDC(NDS)-0833, 2021). A site's number counts its element's sites in the structure's order.", "Spin–orbit coupling is left out, which can move the gradients at and beside Sb. In our tests it moved some heavy elements' by next to nothing, and Bi's in Bi₂Se₃ by over half."], "caution": "Some of these results are doubtful; see the notes after them.", "values": {"sites": {"La": {"Vzz_1e21_V_per_m2": 8.48, "asymmetry": 0.64, "isotope": "139La", "quadrupole_coupling_size_MHz": 42.2, "highest_NQR_line_MHz": 8.66}, "Sb1": {"Vzz_1e21_V_per_m2": -42.6, "asymmetry": 0.33, "Vzz_axis": "at 86° to its shortest bond (to Sb)", "isotope": "121Sb", "quadrupole_coupling_size_MHz": 559, "highest_NQR_line_MHz": 164}, "Sb2": {"Vzz_1e21_V_per_m2": -13.3, "asymmetry": 0.28, "Vzz_axis": "along c", "isotope": "121Sb", "quadrupole_coupling_size_MHz": 174, "highest_NQR_line_MHz": 51.5}, "P": {"Vzz_1e21_V_per_m2": 12.1, "asymmetry": 0.01}}}, "structure": {"cell": {"a": 4.311, "b": 4.329, "c": 6.275, "beta": 109.99}, "sites": [["La", "1a", 0, 0, 0], ["Sb", "1a", 0.2962, 0, 0.5638], ["Sb", "1b", 0.8275, 0.5, 0.5101], ["P", "1b", 0.5514, 0.5, 0.0885]], "relaxed_in": "r²SCAN+rVV10", "starting_structure": "a calculated one from the Alexandria database"}, "ground_state": {"method": "r²SCAN+rVV10", "program": "dft", "energy_above_hull_meV_per_atom": 61, "magnetic_order": "none"}, "notes_on_the_results": {"notes": ["By Löwdin's projections in the DFT code, Sb1's p orbital along the axis of Vzz holds 1.42 electrons, and the two across it 1.03 each on average; Sb2's p orbital along the axis of Vzz holds 1.08 electrons, and the two across it 1.00 each on average. These counts move charge from anions to cations, so they compare only between sites with like neighbours, and to about 0.03 electron. In our tests such counts followed large changes of a gradient, but not always those of about 10%.", "At La and P, a coarser mesh of k-points may change the gradient by up to a quarter, or by 0.04 × 10²¹ V/m² where it is small.", "The remaining notes are on the crystal's structure and ground state.", "The ground state's bands, in r²SCAN+rVV10, touch or overlap only slightly, and that functional can close a real gap."]}, "run_times": {"this_property": ["r²SCAN+rVV10 single point with electric field gradients (4 atoms, 9,044 k-points): 53 s on 16 vCPUs (Intel Xeon).", "r²SCAN+rVV10 single point with electric field gradients on a coarser k-mesh as a check (4 atoms, 3,528 k-points): 4.8 min on 4 vCPUs (Intel Xeon).", "r²SCAN+rVV10 single point (4 atoms, 1,936 k-points): 25 s on 16 vCPUs (AMD EPYC).", "Together these used 40 vCPU-minutes."]}}